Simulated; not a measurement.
{"step": "Al(C2H5)2I* → Al(C2H5)2* + I*", "face": "Al₃Ti(110)", "about": "Part of a network of reactions for the thermal atomic layer deposition of Al3Ti on itself. The slab was cut from the crystal at rev-vdW-DF2's lattice (a = 3.833, c = 8.610 Å), and is 8.1 Å thick, with its lowest 57% of atoms held and Al outermost. In rev-vdW-DF2 it had the lowest surface energy of 23 endings of 9 low-index faces that aren't polar, each in its smallest cell, at chemical potentials midway between those of the film's equilibria with its two neighbouring solids. In rev-vdW-DF2's tests of this slab with Cl, CO and an adatom, a finer k-mesh than the energies' moved an energy of adsorption by up to 0.03 eV (1.9%), a wider cell (where the site was the same) by 0.007 eV (0.5%), and more held layers by 0.07 eV (4.5%), where the percentages are of those energies' mean size.", "method": "Plane-wave PAW DFT in our DFT code. rev-vdW-DF2 made the structures and vibrations, from starts that learned potentials proposed, and r²SCAN+rVV10, optB88-vdW and RPBE are single points on those structures. optB88-vdW is close kin to rev-vdW-DF2, so their agreement shows little, and RPBE has no dispersion, so it binds large fragments too weakly. A star marks what is adsorbed. Each fragment is alone in its cell on a clean face, where a film that grows is crowded and rough. Energies are electronic, with no zero-point energy unless they say so. The slab is Al66Ti18, with its lowest 48 atoms held, in a cell of 1.40 nm² by 27.5 Å, with a dipole correction. Its k-mesh is 2×2 shifted for structures and 3×3 shifted for energies, which are extrapolated from a Gaussian smearing of 0.2 eV. Each energy had a search for lower electronic states. rev-vdW-DF2's also tested for a magnet, and the other methods have spin only where it found one. Wavenumbers are with the slab held still, so by the reduced mass the stretch of a bond to one of its atoms is too low, by up to about half where that atom is much the lighter. Reactants and products are each at their lowest found, and apart, from runs that aren't among those timed here. Free molecules and solids were relaxed in rev-vdW-DF2 too, in cells and meshes of their own, and each method has one cutoff for them and the slab. Atoms count as bonded within 1.22 times the sum of their covalent radii plus 0.1 Å, and hollows of different stacking aren't told apart.", "search": "The learned potential PET-MAD began 18 scans and 40 guesses with the bonds half made, and refined the lowest, which it also tried at 24 other places. Another learned potential climbed from 32 copies of the lowest tops. DFT tried 3 of the lowest paths, and a lower one may exist. Moves between sites and conformers are taken to be faster than the step. One calculator jumped between all these structures, which is the likely cause of any warning on its trajectory's energy.", "known_errors": ["Against 15 barriers of small molecules on Ru, Rh, Ir and NiAl, derived from measurements (three are those of functionals that match molecular beams, one of them RPBE), the mean absolute error was 0.41 eV (46% of the mean size) in rev-vdW-DF2, 0.50 (55%) in r²SCAN+rVV10, 0.35 (39%) in optB88-vdW and 0.16 (18%) in RPBE. On average rev-vdW-DF2 put the 7 from the gas 0.56 eV (77%) too low, the 5 splittings on the surface 0.29 eV (31%) too low and the 3 recombinations 0.28 eV (22%) too high. In rev-vdW-DF2, 29 differences between them of over 0.2 eV (0.87 on average) were 58% off, and 86% had the right sign. So rev-vdW-DF2 missed our pass mark (0.2 eV and 25%, with differences under 50% off and 85% right in sign). RPBE met it. Trends between faces are barely tested. No measured case had a halogen, a precursor or a large ligand, or was on Mo or a silicide.", "In all 26 whole reactions that were checked against tabulated enthalpies (of metal halides, carbonyls and RuO₄), all four methods put the way from the gaseous precursor to the film too far uphill, by a mean 1.6 to 1.9 eV a molecule (47% to 57% of the mean size). Their spread doesn't show this error, and how it's shared among the steps is unknown.", "A random 162 steps were searched again on PET-MAD alone, about three times as hard and from another seed. In rev-vdW-DF2 its top was over 0.1 eV lower (about 14% of a typical barrier) in 24, and that much higher in 11. Only 10 of the lower ones were converged saddles that lead to the products, and those were at most 0.5 eV lower.", "As a test of the program alone, VASP made r²SCAN+rVV10 single points on the same structures for 1099 steps of smaller fragments without spin. Its barriers differed from our DFT code's by a mean 0.004 eV (0.6% of their mean size), and by at most 0.03."], "outcome": "The top is a saddle that was converged on DFT's forces, with a negative curvature along its mode. DFT relaxations from its two sides gave the structures before and after it. Those could stop at 0.05 eV/Å, so either may be a shelf and no true minimum.", "top_above_the_reactants_eV": {"rev-vdW-DF2": 0.03, "r²SCAN+rVV10": -0.02, "optB88-vdW": 0.06, "RPBE": 0.09, "range": "0.11 eV, of values near zero (0.08 eV without RPBE)"}, "top_above_the_free_molecule_eV": {"rev-vdW-DF2": -1.36, "r²SCAN+rVV10": -1.45, "optB88-vdW": -1.34, "RPBE": -0.21, "range": "1.24 eV, 114% of their mean size (0.11 eV without RPBE)", "signs": "agree"}, "reaction_energy_eV": {"rev-vdW-DF2": -0.13, "r²SCAN+rVV10": -0.16, "optB88-vdW": -0.12, "RPBE": -0.25, "range": "0.13 eV, 79% of their mean size (0.04 eV without RPBE)", "signs": "agree"}, "rates": {"about": "By transition-state theory, at kT/h over the highest in free energy of the top and the two sides, with no tunnelling, diffusion or count of equivalent paths. Where two fragments meet, a constant is per site, and is to be multiplied by both coverages. The adsorbate's atoms vibrate harmonically on a rigid slab, with imaginary modes and those under 50 cm⁻¹ raised to that, which understates the entropy of what is loosely bound.", "°C": [200, 300, 400], "forward": {"rev-vdW-DF2_zero_point_change_to_the_top_eV": 0.01, "rev-vdW-DF2_prefactor_over_the_top_at_300_°C_per_s": "1.0e+12", "log10_rate_constant_per_s": {"rev-vdW-DF2": [11.6, 11.7, 11.7], "r²SCAN+rVV10": [12.1, 12.1, 12.1], "optB88-vdW": [11.3, 11.4, 11.5], "RPBE": [11.0, 11.2, 11.3], "range": [1.1, 0.9, 0.8], "range_without_RPBE": [0.8, 0.7, 0.6]}}, "backward": {"rev-vdW-DF2_zero_point_change_to_the_top_eV": 0.01, "rev-vdW-DF2_prefactor_over_the_top_at_300_°C_per_s": "2.8e+11", "log10_rate_constant_per_s": {"rev-vdW-DF2": [9.6, 9.9, 10.2], "r²SCAN+rVV10": [9.8, 10.1, 10.3], "optB88-vdW": [9.4, 9.8, 10.0], "RPBE": [7.8, 8.4, 8.9], "range": [2.0, 1.7, 1.4], "range_without_RPBE": [0.4, 0.3, 0.3]}}, "from_the_gas": {"about": "Of an ideal gas that is trapped at every collision, and then either leaves or takes this step, on 15 sites a nm².", "collisions_per_site_and_s_at_10_Pa": [5500.0, 5000.0, 4600.0], "log10_chance_per_collision": {"rev-vdW-DF2": [0.0, 0.0, 0.0], "r²SCAN+rVV10": [0.0, 0.0, 0.0], "optB88-vdW": [0.0, 0.0, 0.0], "RPBE": [-4.2, -4.4, -4.5], "range": [4.2, 4.4, 4.5], "range_without_RPBE": [0.0, 0.0, 0.0]}}}, "in_rev-vdW-DF2": {"apart": {"Al(C2H5)2I*": "Al to 4 Al and 1 Ti; I to 1 Al", "Al(C2H5)2*": "Al to 4 Al and 1 Ti", "I*": "I to 2 Al"}, "along_the_path": {"before": {"eV_against_the_top_on_the_structures_mesh": -0.01, "parting_Al1–I16_Å": 2.95, "bonded": "Al to 3 Al and 1 Ti; C to 1 Al; I to 1 Al"}, "top": {"eV_against_the_top_on_the_structures_mesh": 0.0, "parting_Al1–I16_Å": 3.13, "bonded": "Al to 3 Al and 1 Ti; C to 1 Al; I to 2 Al"}, "after": {"eV_against_the_top_on_the_structures_mesh": -0.06, "parting_Al1–I16_Å": 4.03, "bonded": "Al to 4 Al and 1 Ti; I to 2 Al"}}, "at_the_top": {"bonds_to_the_slab_Å": {"Al1–Al(s)": [2.73, 3.0, 3.04], "Al1–Ti(s)": [2.89], "C2–Al(s)": [2.53], "I16–Al(s)": [2.76, 3.25]}, "own_bonds_Å": {"Al1–C2": 2.1, "C2–C5": 1.54, "Al1–C9": 2.01, "C9–C12": 1.53, "Al1–I16": 3.13}, "bader_charge_e": -0.76, "bader_charges_e": {"Al1": 1.43, "C2": -0.73, "C5": 0.04, "C9": -0.65, "C12": 0.03, "I16": -0.67}, "work_function_eV": {"clean": 4.3, "with_it": 4.32}, "d_band_centre_of_the_bonded_atoms_when_clean_eV": 1.23, "largest_move_of_a_slab_atom_Å": 0.07, "wavenumbers_cm-1": "14i 19 44 50 72 86 95 111 122 142 183 194 235 257 270 292 427 541 567 611 894 908 932 938 957 980 1157 1174 1211 1253 1354 1357 1361 1389 1425 1440 1441 1451 2796 2879 2884 2929 2932 2938 2951 2986 2994 3003", "structure_Å": "Al1 0.00 0.00 1.60; C2 -1.29 1.39 2.51; H3 -2.31 0.96 2.49; H4 -1.42 2.44 2.14; C5 -0.81 1.54 3.97; H6 0.17 2.04 4.02; H7 -0.71 0.56 4.46; H8 -1.52 2.14 4.56; C9 1.57 -0.44 2.77; H10 1.66 0.35 3.54; H11 2.45 -0.31 2.12; C12 1.65 -1.82 3.44; H13 1.51 -2.65 2.72; H14 2.63 -1.98 3.92; H15 0.87 -1.94 4.21; I16 -1.97 -2.19 2.66; Ti(s) 0.27 -0.20 -1.27; Al(s) -1.07 -2.35 0.06; Al(s) 1.65 1.95 -0.05; Al(s) -1.11 1.94 0.04; Al(s) -3.82 -2.35 -0.01"}}, "notes": ["No barrier was sought between the gas and its adsorbed state."], "run_times": ["a search for a fragment's poses with the learned potential PET-MAD (100 atoms): 733 s on 16 vCPUs (AMD EPYC).", "a search for a step's saddles with the learned potential PET-MAD (100 atoms): 1,286 s on 16 vCPUs (AMD EPYC).", "rev-vdW-DF2 search for a saddle and its ends in our DFT code, with the learned potential PET-MAD choosing the steps, 2 runs (100 atoms): 685 to 747 s each on 16 vCPUs (Intel Xeon).", "rev-vdW-DF2 relaxation of a slab in our DFT code (84 atoms): 22 s on 16 vCPUs (AMD EPYC).", "rev-vdW-DF2 single point on a slab in our DFT code, with a search for lower electronic states, 3 runs (84 to 100 atoms): 15 to 472 s each on 16 vCPUs (AMD EPYC, Intel Xeon).", "r²SCAN+rVV10 single point on a slab in our DFT code, with a search for lower electronic states, 2 runs (84 to 100 atoms): 85 to 139 s each on 16 vCPUs (AMD EPYC).", "optB88-vdW single point on a slab in our DFT code, with a search for lower electronic states, 2 runs (84 to 100 atoms): 29 to 67 s each on 16 vCPUs (AMD EPYC, Intel Xeon).", "RPBE single point on a slab in our DFT code, with a search for lower electronic states, 2 runs (84 to 100 atoms): 21 to 68 s each on 16 vCPUs (AMD EPYC, Intel Xeon).", "searches for saddles and their ends with a learned potential, and not DFT (100 atoms): 33 s on one shared H100.", "rev-vdW-DF2 force constants of an adsorbate by finite differences in our DFT code, 3 runs (100 atoms): 352 to 1,738 s each on 16 vCPUs (AMD EPYC, Intel Xeon)."]}